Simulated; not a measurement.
{"formula": "Ba6Ge25", "space_group": "P4_132", "property": "relaxed structure and ground state", "method": {"name": "RPBE", "program": "dft", "in_general": "The crystal is relaxed with density functional theory in a plane-wave PAW code, using RPBE, a GGA functional, with spin. DFT starts from a learned potential's guess (PET-MAD or PET-OMat) where that lies near the starting structure, and from the starting structure too where the guess goes far. A few collinear magnetic orders are tried wherever a moment survives, and the relaxation keeps the starting symmetry unless such an order lowers it. All this is at 0 K, for perfectly ordered crystals, without zero-point energy, spin–orbit coupling, a Hubbard U or long-range dispersion forces."}, "structure": {"cell": {"a": 14.99}, "sites": [["Ba", "4a", 0.375, 0.375, 0.375], ["Ba", "8c", 0.0576, 0.0576, 0.0576], ["Ba", "12d", 0.125, 0.1877, 0.4377], ["Ge", "8c", 0.2165, 0.2165, 0.2165], ["Ge", "8c", 0.8257, 0.8257, 0.8257], ["Ge", "12d", 0.125, 0.8285, 0.0785], ["Ge", "24e", -0.0022, 0.2948, 0.0423], ["Ge", "24e", 0.0106, 0.3736, 0.3172], ["Ge", "24e", 0.085, 0.5831, 0.647]], "relaxed_in": "RPBE", "starting_structure": "a measured one from the Crystallography Open Database", "before_relaxation": {"space_group": "P4_132", "cell": {"a": 14.556}, "sites": [["Ba", "4a", 0.375, 0.375, 0.375], ["Ba", "8c", 0.0607, 0.0607, 0.0607], ["Ba", "12d", 0.125, 0.1887, 0.4387], ["Ge", "8c", 0.2182, 0.2182, 0.2182], ["Ge", "8c", 0.8249, 0.8249, 0.8249], ["Ge", "12d", 0.125, 0.8309, 0.0809], ["Ge", "24e", 0.0001, 0.2962, 0.0429], ["Ge", "24e", 0.0101, 0.3767, 0.3147], ["Ge", "24e", 0.0834, 0.5847, 0.6468]]}}, "values": {"volume_Å3_per_atom": 27.16, "density_g_per_cm3": 5.21, "formation_energy_eV_per_atom": -0.274, "band_gap_eV": 0.0, "magnetic_order": "none"}, "measured": ["The calculation began from the structure of COD 8103608 (Carrillo-Cabrera et al., Zeitschrift fuer Kristallographie - New Crystal Structures, 2000)."], "notes_on_the_results": {"notes": ["Relaxed Ba₆Ge₂₅: space group P4_132, 124 atoms in the primitive cell, 27.16 Å³ per atom, 5.21 g/cm³", "Neighbours: Ba1 has 8 Ge (6 at 3.53 and 2 at 4.11 Å) [3 more Ge at 4.31 Å]. Ba2 has 19 Ge at 3.46 to 3.76 Å [1 more Ge at 4.13 Å]. Ba3 has 12 Ge at 3.44 to 4.03 Å [2 more Ge at 4.17 Å]. Ge1 has 3 Ge at 2.62 Å and 5 Ba (3 at 3.61, 1 at 4.11 and 1 at 4.13 Å). Ge2 has 4 Ge (1 at 2.56 and 3 at 2.61 Å) and 1 Ba at 3.46 Å. Ge3 has 4 Ge (2 at 2.56 and 2 at 2.65 Å) and 2 Ba at 3.59 Å [3 more Ba at 4.31 Å]. Ge4 and Ge5 have 4 Ge at 2.55 to 2.67 Å and 4 Ba at 3.49 to 4.03 Å [more Ge from 4.00 Å]. Ge6 has 3 Ge (1 at 2.56 and 2 at 2.61 Å) and 3 Ba (1 at 3.44, 1 at 3.53 and 1 at 3.76 Å) [2 more Ba at 4.43 to 4.55 Å].", "Formation energy: −0.274 eV per atom, from bcc Ba (space group Im-3m) and Ge (space group Fd-3m).", "Magnetism: no moments survive from a start with parallel spins.", "Band gap (RPBE): none, so it is a metal. Its Fermi level lies about 0.5 eV above a gap of about 0.4 eV, with 16 electrons between them for every 124 atoms. The density of states at the Fermi level, averaged over about 0.1 eV, is 0.50 per eV per atom."]}, "run_times": {"this_calculation": ["The learned potential PET-MAD, first guess at the structure, which DFT may not use (124 atoms): 21 s on 4 vCPUs (AMD EPYC).", "RPBE single point, 2 runs (124 atoms): 98 s (32 k-points) and 2.2 min (4 k-points, spin-polarised) on 16 vCPUs.", "RPBE relaxation (124 atoms, 3×3×3 k-mesh, 8 steps): 5.1 min on 16 vCPUs (Intel Xeon).", "RPBE single point with band energies (124 atoms, 3×3×3 k-mesh, bands at 26 k-points): 16 min on 16 vCPUs (Intel Xeon).", "Together these used 6.7 vCPU-hours."]}}